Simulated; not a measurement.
{"formula": "Mg4AuIn2", "space_group": "I4/mmm", "property": "Mössbauer parameters", "of": {"nucleus": "197Au"}, "method": {"name": "r²SCAN", "program": "dft", "known_error": "Those of linear gold(I) were 11 to 38% too small, and those of square-planar gold(III) up to 1.9 mm/s off, most of all where the measured one is near zero."}, "notes": ["Spin–orbit coupling is left out, which can move the gradients at and beside Au and In. In our tests it moved some heavy elements' by next to nothing, and Bi's in Bi₂Se₃ by over half.", "The line was fitted to shifts from −1.47 to +2.45 mm/s, so one outside that range may be further off."], "values": {"sites": {"Au": {"isomer_shift_mm_per_s": null, "quadrupole_splitting_mm_per_s": 1.54, "Vzz_1e21_V_per_m2": 14.5, "asymmetry": 0, "Vzz_axis": "along c"}}}, "structure": {"cell": {"a": 4.58, "c": 14.794}, "sites": [["Mg", "8g", 0, 0.5, 0.1034], ["Au", "2a", 0, 0, 0], ["In", "4e", 0, 0, 0.2524]], "relaxed_in": "r²SCAN", "starting_structure": "a calculated one from the Alexandria database"}, "ground_state": {"method": "r²SCAN", "program": "dft", "energy_above_hull_meV_per_atom": 9, "magnetic_order": "none"}, "notes_on_the_results": {"notes": ["The parameters are for atoms at rest. Velocities are for the γ ray of 77.3 keV. The splitting has the sign of eQVzz, for the ground level's tabulated quadrupole moment Q of +547 mb (Stone, IAEA, INDC(NDS)-0833, 2021).", "At Au the isomer shift comes out as +6.31 mm/s.", "By Löwdin's projections in the DFT code, Au's d orbitals hold 9.82 electrons, and dxy + dx²−y² − (dxz + dyz)/2 − dz² is +0.01, with z along the axis of Vzz. These counts move charge from anions to cations, so they compare only between sites with like neighbours, and to about 0.03 electron. A positive imbalance makes Vzz more positive, but uneven p orbitals, which aren't counted, often outweigh it.", "The isomer shift is against a source in Pt, from the density at the nucleus by a straight line that is fitted to the measured shifts of 12 sites. It misses those by nearly a fifth of their range, so the shift isn't given as a value."]}, "run_times": {"this_property": ["r²SCAN single point with electric field gradients (7 atoms, 2,700 k-points): 52 s on 4 vCPUs (Intel Xeon).", "r²SCAN single point with electric field gradients on a coarser k-mesh as a check (7 atoms, 1,200 k-points): 16 s on 4 vCPUs (Intel Xeon).", "r²SCAN single point (7 atoms, 576 k-points): 12 s on 4 vCPUs (AMD EPYC).", "Together these used 5.3 vCPU-minutes."]}}